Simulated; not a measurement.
{"formula": "SnWO4", "space_group": "P2_13", "property": "dielectric response", "method": {"name": "r²SCAN perturbation theory, at 0 K", "program": "dft", "known_error": "In our tests against measurements, in r²SCAN, electronic permittivities under 5, in transition metals' compounds, were typically 10% off (4 crystals), and static ones under 20 were 4% off (85, mostly measured at room temperature)."}, "notes": ["The indices and the reflectance, at normal incidence, hold well below the gap and above the vibrations, and the polarisability is by Clausius and Mossotti's relation.", "Tensors have x along a and y in the plane of a and b, and a Born tensor is that of the atom at its site's listed position, with a row for each direction of the field. An element's sites are numbered in the structure's order.", "The listed frequencies are harmonic, at Γ and transverse, with each degenerate set given once. Stability away from Γ wasn't calculated.", "The static permittivity is for a cell that keeps its shape, so it leaves out any part from a piezoelectric strain.", "The values leave out spin–orbit coupling.", "The remaining notes are on the crystal's structure and ground state.", "A real form can lie above another if it is made at high pressure or temperature. DFT can also misrank two forms, as r²SCAN puts rutile above anatase, and hcp Co above bcc.", "In a wide-gap oxide of Ti, V, Nb, Ta, Mo or W, the gap in r²SCAN is typically 0 to 15% below the measured edge of absorption, by our tests.", "With spin–orbit coupling a gap in r²SCAN is usually too narrow, so it needn't be nearer the real one than the gap without."], "structure": {"cell": {"a": 7.361}, "sites": [["Sn", "4a", 0.3374, 0.3374, 0.3374], ["W", "4a", 0.6637, 0.6637, 0.6637], ["O", "4a", 0.8017, 0.8017, 0.8017], ["O", "12b", 0.0495, 0.3648, 0.2754]], "relaxed_in": "r²SCAN", "starting_structure": "a calculated one from the Open Quantum Materials Database"}, "values": {"static_permittivity": 14.7, "electronic_permittivity": 4.01, "ionic_permittivity": 10.7, "refractive_index": 2.0, "principal_refractive_indices": [2.003, 2.003, 2.003], "birefringence": 0.0, "reflectance_below_the_gap": 0.112, "electronic_polarisability_Å3_per_formula_unit": 11.9, "static_permittivity_tensor": [[14.7, 0, 0], [0, 14.7, 0], [0, 0, 14.7]], "electronic_permittivity_tensor": [[4.01, 0, 0], [0, 4.01, 0], [0, 0, 4.01]], "born_charges_e": [{"site": "Sn", "mean": 3.72, "tensor": [[3.72, -0.05, 0.05], [0.05, 3.72, -0.05], [-0.05, 0.05, 3.72]]}, {"site": "W", "mean": 4.01, "tensor": [[4.01, 0.45, 0.02], [0.02, 4.01, 0.45], [0.45, 0.02, 4.01]]}, {"site": "O1", "mean": -1.89, "tensor": [[-1.89, -0.56, -0.81], [-0.81, -1.89, -0.56], [-0.56, -0.81, -1.89]]}, {"site": "O2", "mean": -1.95, "tensor": [[-3.97, -0.32, -1.25], [0.13, -0.74, 0.08], [-0.99, -0.04, -1.13]]}], "infrared_active_frequencies_cm-1": [49, 51, 62, 86, 130, 149, 165, 186, 269, 311, 323, 336, 336, 802, 819, 861, 969], "permittivity_that_each_adds": [0.39, 2.59, 1.29, 1.55, 1.41, 0.24, 1.38, 0.34, 0.29, 0.01, 0.0, 0.11, 0.04, 0.36, 0.36, 0.34, 0.01], "other_optical_frequencies_cm-1": [56, 59, 116, 153, 168, 222, 265, 274, 317, 797, 818, 972], "highest_polar_longitudinal_frequency_cm-1": 972}, "measured": ["Measured: highest zone-centre phonon 955.8 cm⁻¹ (Raman and infrared spectroscopy)."], "ground_state": {"method": "r²SCAN", "program": "dft", "energy_above_hull_meV_per_atom": 28, "magnetic_order": "none"}, "notes_on_the_results": {"notes": ["Of the 10.7 that the ions add to the mean permittivity, 2.59 comes from the vibration at 51 cm⁻¹ (kinetic energy 68% O, 17% W and 15% Sn), 1.55 from that at 86 cm⁻¹ (55% Sn, 27% W and 17% O) and 1.41 from that at 130 cm⁻¹ (37% Sn, 33% O and 31% W). The lowest vibration that adds 0.1 or more is at 49 cm⁻¹ (48% O, 31% W and 21% Sn), and adds 0.39. The polar vibrations' mean frequency, weighted by what each adds and taken over inverse squares, is 76 cm⁻¹.", "The lowest optical vibration's kinetic energy is 48% O, 31% W and 21% Sn, and the highest one's 100% O.", "The remaining notes are on the crystal's structure and ground state.", "Another structure of this formula, a measured one (COD 9007595) in space group Pnna, lies 26 meV per atom below the crystal."]}, "run_times": {"this_property": ["r²SCAN DFPT Γ-point phonons, permittivity and Born charges with their ground state (24 atoms, 3×3×3 k-mesh, further k-points of its own for the field's response): 54 s on 16 vCPUs (AMD EPYC)."]}}